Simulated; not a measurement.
{"formula": "Mg3AuZn", "space_group": "Imma", "property": "Bader charges", "method": {"name": "r²SCAN, with Bader's analysis of the density", "program": "our DFT code", "known_error": "In our tests on over 100 crystals, our DFT code's and VASP's mean charges of an element differed by 0.01 e in the median, and by about 0.3 e at most, in perchlorates, where our DFT code's match a calculation with all the electrons."}, "notes": ["Sites are numbered by element in the order of the structure's list, and are given only where an element's atoms differ by 0.05 e or more.", "A Bader charge is not an oxidation state: in a salt it's usually smaller, and in an alloy it also counts how the atoms share the space.", "Our own script averages the atoms' charges, and gives any maximum of the density on a bond between two like atoms of a non-metal or metalloid to those atoms.", "Electrons between the atoms, as in an electride, count as an atom's unless the density has a maximum there.", "The values leave out spin–orbit coupling."], "structure": {"cell": {"a": 4.491, "b": 13.093, "c": 13.659}, "sites": [["Mg", "8h", 0, 0.1166, 0.0016], ["Mg", "8h", 0, 0.122, 0.6664], ["Mg", "8h", 0, 0.1242, 0.3407], ["Au", "8h", 0, 0.0038, 0.1689], ["Zn", "4e", 0, 0.25, 0.5065], ["Zn", "4e", 0, 0.25, 0.8455]], "relaxed_in": "r²SCAN", "starting_structure": "a calculated one from the Alexandria database"}, "values": {"mean_charges_e": {"Mg": 1.48, "Au": -2.59, "Zn": -1.84}, "charges_of_unlike_sites_e": {"Mg1": 1.5, "Mg2": 1.55, "Mg3": 1.39, "Zn1": -2.36, "Zn2": -1.32}, "mean_basin_volumes_Å3": {"Mg": 8.1, "Au": 41.8, "Zn": 34.3}}, "ground_state": {"method": "r²SCAN", "program": "our DFT code", "energy_above_hull_meV_per_atom": 101, "magnetic_order": "none"}, "run_times": {"this_property": ["Our DFT code, r²SCAN single point with Bader charges (20 atoms, 216 k-points): 37 s on 16 vCPUs (Intel Xeon)."]}}